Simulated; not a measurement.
{"formula": "IrPd2Ga8", "space_group": "C2/m", "property": "Bader charges", "method": {"name": "r²SCAN, with Bader's analysis of the density", "program": "our DFT code", "known_error": "In our tests on over 100 crystals, our DFT code's and VASP's mean charges of an element differed by 0.01 e in the median, and by about 0.3 e at most, in perchlorates, where our DFT code's match a calculation with all the electrons."}, "notes": ["Sites are numbered by element in the order of the structure's list, and are given only where an element's atoms differ by 0.05 e or more.", "A Bader charge is not an oxidation state: in a salt it's usually smaller, and in an alloy it also counts how the atoms share the space.", "Our own script averages the atoms' charges, and gives any maximum of the density on a bond between two like atoms of a non-metal or metalloid to those atoms.", "Electrons between the atoms, as in an electride, count as an atom's unless the density has a maximum there.", "The values leave out spin–orbit coupling."], "structure": {"cell": {"a": 17.233, "b": 4.048, "c": 5.285, "beta": 101.81}, "sites": [["Ir", "2a", 0, 0, 0], ["Pd", "4i", 0.3053, 0, 0.3767], ["Ga", "4i", 0.1151, 0, 0.7819], ["Ga", "4i", 0.1353, 0, 0.31], ["Ga", "4i", 0.2843, 0, 0.8696], ["Ga", "4i", 0.4839, 0, 0.7149]], "relaxed_in": "r²SCAN", "starting_structure": "a calculated one from the Alexandria database"}, "values": {"mean_charges_e": {"Ir": -1.31, "Pd": -0.65, "Ga": 0.33}, "charges_of_unlike_sites_e": {"Ga1": 0.36, "Ga2": 0.27, "Ga3": 0.25, "Ga4": 0.43}, "mean_basin_volumes_Å3": {"Ir": 22.1, "Pd": 18.7, "Ga": 15.1}}, "ground_state": {"method": "r²SCAN", "program": "our DFT code", "energy_above_hull_meV_per_atom": 63, "magnetic_order": "none"}, "run_times": {"this_property": ["Our DFT code, r²SCAN single point with Bader charges (11 atoms, 576 k-points): 12 s on 16 vCPUs (AMD EPYC)."]}}